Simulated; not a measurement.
{"formula": "P", "space_group": "Cmce", "property": "point defect", "of": {"defect": "C on P's site"}, "method": {"name": "HSE06 supercell at one k-point, with the atoms relaxed from where r²SCAN+rVV10 left them after a search in PBEsol, and corrected for its size, with r²SCAN+rVV10's changes of energy in a larger supercell of 96 atoms", "program": "VASP 6.6.1, with our DFT code for the band gap and the permittivities, our DFT code for the step to the valence-band top and the gap's change on relaxing, and pydefect 0.10.1 for the correction", "known_error": "Only two deep acceptors' levels were checked, which were 0.06 and 0.13 eV deeper than measured; those tests had no larger supercell, no relaxation in the hybrid and no host whose gap r²SCAN closes. Any check of this hybrid's levels against measurement, here or in the notes, used r²SCAN's step from the supercell's highest filled level to the valence-band top. None was repeated with the hybrid's own step, which is used here. That step is calculated in our DFT code, and is taken to be the same in VASP."}, "notes": ["Charges from +1 to −1 were calculated, in a supercell of 48 atoms whose images lie 9.9 Å apart. There, at one mean-value k-point, away from Γ, VASP relaxed eight defect structures with PBEsol, and then, with r²SCAN+rVV10, the best at each charge that the defect held. A relaxation stops, often at its first step in the second functional, once it is predicted to gain under 4 meV more in the first or 8 meV in the second, and that gain is counted. One that runs out of steps may have up to 50 meV left. The size correction (after Kumagai and Oba) uses a static permittivity of 7.0 to 13.4 by axis, from our DFT code's perturbation theory with r²SCAN. That functional gives this crystal next to no gap, so the permittivity is a rough one, from a coarse k-mesh that avoids the points of high symmetry, and with the response to a field in HSE06.", "A shallow level's depth isn't the hybrid's own, since the model takes its mass and permittivity from the study in r²SCAN."], "caution": "Some of these results are doubtful; see the notes after them.", "structure": {"cell": {"a": 3.302, "b": 10.695, "c": 4.467}, "sites": [["P", "8f", 0, 0.0991, 0.0851]], "relaxed_in": "r²SCAN+rVV10", "starting_structure": "a measured one from the Crystallography Open Database"}, "values": {"host_band_gap_eV": 0.54, "stable_charges": [0, -1], "transition_levels": [{"charges": "0/-1", "above_valence_band_eV": 0.02, "below_conduction_band_eV": 0.52, "kind": "shallow acceptor"}]}, "ground_state": {"method": "r²SCAN+rVV10", "program": "our DFT code", "energy_above_hull_meV_per_atom": 0, "magnetic_order": "none"}, "notes_on_the_results": {"notes": ["VASP then relaxed the perfect cell and three of the defect's structures in HSE06, on the same lattice but without dispersion forces. The perfect cell's atoms moved by up to 0.01 Å, which gained 0.04 eV, and the defect's structures were given the same moves beforehand. The valence-band top is the perfect cell's highest level, moved by HSE06's own step from its k-point to the true top. The gap of 0.54 eV is HSE06's by our DFT code on r²SCAN's structure, plus the 0.14 eV by which relaxing widened it in the crystal's own cell. The step from the perfect cell's highest filled level to the valence-band top is 0.75 eV, by two HSE06 runs in our DFT code: the relaxed perfect supercell at its one k-point, and the crystal's own cell on a k-mesh, with its atoms given that part of the supercell's moves which keeps the crystal's symmetry. Having only one k-point shifts that level, usually downwards through the exact exchange, and counting the step from it cancels that error.", "With r²SCAN+rVV10, VASP also relaxed the states that are stable or nearly so in a larger supercell, of 96 atoms whose images lie 13.3 Å apart, and corrected them likewise. That changed their energies by +0.07 eV at −1. HSE06 wasn't run in that cell, and its energies at those charges are given the same changes.", "As the Fermi level rises through the gap, the defect's charge goes from 0 to −1. (0/−1) is shallow: no deeper state of its hole was found, and a hydrogen-like model with a calculated band mass of 0.17 free-electron masses binds it by roughly 0.022 eV. No positive state was found to be stable in the gap (though the crossing (+1/−1) lies only 0.33 eV inside the valence band).", "Counting from the valence-band top, the study from r²SCAN+rVV10's energies, in HSE06's gap of 0.40 eV on r²SCAN's structure, has (0/−1) shallow, about 0.022 eV from the valence-band top by a hydrogen-like model.", "At a charge of −1, it has 3 P at 1.79 Å, where P had 3 P at 2.22 Å, and lies 0.6 Å off the site.", "The defect's own relaxation in HSE06 gained 0.01 eV at +1, 0.01 eV at 0 and 0.01 eV at −1.", "With so narrow a gap in r²SCAN the bands are far from parabolic, so the band mass is rough, and so is a shallow level's depth. Only the nearest neighbours are listed, so longer bonds may be left out.", "The remaining notes are on the crystal's structure and ground state.", "The ground state's bands, in r²SCAN+rVV10, touch or overlap only slightly, and that functional can close a real gap."]}, "run_times": {"this_property": ["Our DFT code, r²SCAN single point, 2 runs (4 atoms): 2 s (144 k-points) and 6 s (2,646 k-points) on 4 vCPUs (AMD EPYC).", "Our DFT code, r²SCAN single point with band energies, 3 runs (4 atoms): from 3 s (576 k-points, bands at 4 k-points) to 6 s (576 k-points, bands at 429 k-points) on 4 vCPUs (AMD EPYC), summing to 12 s.", "Our DFT code, r²SCAN single point with band energies (4 atoms, 576 k-points, bands at 1,475 k-points): 5 s on 16 vCPUs (AMD EPYC).", "Our DFT code, HSE06 single point with band energies, 2 runs (4 atoms, 300 k-points): 18 s (bands at 2 k-points) and 21 s (bands at 4 k-points) on 16 vCPUs (AMD EPYC).", "Our DFT code, r²SCAN DFPT permittivity and Born charges with their ground state, stopped by an error (4 atoms, 135 k-points): 3 s on 16 vCPUs (AMD EPYC).", "Our DFT code, HSE06 DFPT permittivity and Born charges with their ground state (4 atoms, 135 k-points): 2.9 min on 16 vCPUs (AMD EPYC).", "Our DFT code, r²SCAN DFPT Γ-point phonons with their ground state (4 atoms, 135 k-points): 45 s on 4 vCPUs (AMD EPYC).", "pydefect, finite-size charge corrections, 11 runs: 1 to 3 s each on 4 vCPUs (AMD EPYC), summing to 22 s.", "Our DFT code, HSE06 single point of the perfect supercell for the step to the valence-band top (48 atoms, 1 k-point): 6 s on 16 vCPUs (Intel Xeon).", "Our DFT code, HSE06 single point with band edges, on the relaxed atoms, for the step to the valence-band top (4 atoms, 240 k-points): 6 s on 16 vCPUs (Intel Xeon).", "Our DFT code, HSE06 single point with band edges for the step to the valence-band top (4 atoms, 240 k-points): 45 s on 16 vCPUs (Intel Xeon).", "Its runs, timed or not, include those on the perfect crystal, and the semilocal search for the defect's structures."]}}